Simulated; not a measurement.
{"formula": "BaRu2Ga3", "space_group": "Cmcm", "property": "Mössbauer parameters", "of": {"nucleus": "99Ru"}, "method": {"name": "r²SCAN", "program": "dft", "known_error": "In our tests its isomer shifts missed 11 measured ones by 0.06 mm/s on average, of a range of 1.9."}, "notes": ["The parameters are for atoms at rest. Velocities are for the γ ray of 89.4 keV. The coupling is eQVzz, for the excited level's tabulated quadrupole moment Q of +231 mb (Stone, IAEA, INDC(NDS)-0833, 2021).", "The hyperfine field rests on the calculated magnetic order, leaves out its orbital and dipolar parts, which can be as large, and isn't given as a value. In our tests on two oxides, with parallel spins, it was 0.9 and 2.9 times the measured one.", "The isomer shift is against Ru metal, from the density at the nucleus by a straight line that is fitted to the measured shifts of 11 sites. Four of those are complex ions, which we calculated in salts of our own choice. We haven't compared this nucleus's calculated couplings with measured ones.", "The gradients are those of the magnetic state, whose order, uneven filling of the orbitals or slight distortion can give a site a gradient or an asymmetry that the structure's symmetry forbids."], "caution": "The crystal's structure or ground state is in some doubt; see the notes after the results.", "values": {"sites": {"Ru": {"isomer_shift_mm_per_s": -0.4, "quadrupole_coupling_mm_per_s": -0.73, "Vzz_1e21_V_per_m2": -9.48, "asymmetry": 0.39, "Vzz_axis": "along c", "contact_hyperfine_field_T": null}}}, "structure": {"cell": {"a": 10.654, "b": 7.816, "c": 5.667}, "sites": [["Ba", "4c", 0, 0.1491, 0.25], ["Ru", "8e", 0.3072, 0, 0], ["Ga", "4c", 0, 0.5639, 0.25], ["Ga", "8g", 0.2061, 0.7731, 0.25]], "relaxed_in": "r²SCAN", "starting_structure": "a calculated one from the Alexandria database"}, "ground_state": {"method": "r²SCAN", "program": "dft", "energy_above_hull_meV_per_atom": 37, "magnetic_order": "antiferromagnetic", "kind_of_order_is_decided_in_this_method": false}, "notes_on_the_results": {"notes": ["At Ru the calculation gives a contact hyperfine field of size 5.9 T.", "By Löwdin's projections, Ru's d orbitals hold 7.47 electrons, and dxy + dx²−y² − (dxz + dyz)/2 − dz² is +0.19, with z along the axis of Vzz. These counts move charge from anions to cations, so they compare only between sites with like neighbours, and to about 0.03 electron. A positive imbalance makes Vzz more positive, but uneven p orbitals, which aren't counted, often outweigh it.", "The remaining notes are on the crystal's structure and ground state.", "The magnetic order is undecided, since the lowest states are too close to rank with confidence. Only some starts reach its moments, and DFT often gives such a metal moments that the real one lacks, so this one's may not be real."]}, "run_times": {"this_property": ["r²SCAN single point with electric field gradients, 2 runs (12 atoms, spin-polarised): 89 s (420 k-points) and 2.7 min (768 k-points) on 16 vCPUs (AMD EPYC).", "r²SCAN single point (12 atoms, 420 k-points, spin-polarised): 1.9 min on 16 vCPUs (AMD EPYC).", "Together these used 97 vCPU-minutes."]}}